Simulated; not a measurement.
{"title": "Infrared bands of the groups that end Si(111), with one H on each top Si atom", "sort": "a face's ending", "surface": "Si(111), with one H on each top Si atom", "series": [{"series": "faces that are ended with H", "what_changes": "the surface", "here": "Si(111), with one H on each top Si atom"}], "method": {"structures": "The slab was cut from the bulk crystal, with 3 bilayers and an H-capped back. The lowest bilayer and its H are held. r²SCAN+rVV10 in our DFT code relaxed the slab. The periodic cell is 11.53 by 11.53 Å at 120°, with about 10 Å of vacuum along z. For this record each method relaxed all but the 27 held atoms again, in that same cell, by our quasi-Newton optimiser on VASP's forces, to 0.015 eV/Å unless a doubt says otherwise.", "dft": "Plane-wave PAW DFT in VASP 6.6.1, with a cutoff of 520 eV, a 2×2 mesh of k-points shifted from Γ by 0.5 and 0.5 of a step, Gaussian smearing of 0.01 eV, a dipole correction, and no spin unless a note says so. A value is r²SCAN+rVV10's unless it names another method.", "vibrations": "Each method's force constants are from central differences of its forces, at ±0.03 Å, or ±0.015 Å for an H on C, N, O, F or another H. Only the atoms whose positions are listed move: the top's ending groups, and usually the atoms that hold them. The others are held in place, and atoms that a translation of the slab relates share their constants.", "bands": "A band gathers nearby modes with one assignment, and gives their summed intensity and their mean wavenumber, weighted by the intensities of r²SCAN+rVV10's modes. Another method's modes, and those with every moving H replaced by D, are matched by overlap, and left out where that is poor. Modes under 300 cm⁻¹ aren't given, nor the slab's own, nor most that are dark because like groups move out of phase. A band's coupling is the kinetic energy that the held neighbours would have as free masses, as a share of its own. It's stated from 4%, where the band is less sure, and the band is left out from 8%, or from 30% for a ligand's own motion. Some that are given still lie among the slab's own phonons, and would mix with them.", "assignments": "Our code makes the assignments, by each bond's share of the potential energy and the bends' kinetic energies. Shares are rough for bends, and for bonds in a ring or a bridge, so a name with a share under half is unsure too. “On” lists a group's bonded neighbours, and a dash says nothing of a bond's order. A force constant is the Cartesian one between the bond's two atoms, along the bond, and not a valence one.", "intensities": "An intensity is the usual double-harmonic one, per mole of cells, for only the named directions of the field. The normal one is from the slope of the whole cell's dipole, so it includes the slab's screening, and is that for a field in the vacuum. That slope is found from the forces in fields of ±0.1 V/Å. The in-plane one sums both directions, from PBEsol's Born charges by perturbation theory, with no dipole correction. These are rough on so few k-points, and what their sum misses zero by is taken off the slab's own heavy atoms. ", "anharmonicity": "“With anharmonicity” is an estimate for stretches of H, which takes each bond as a Morse oscillator whose exponent is from DFT's forces at ±0.06 Å, with one exponent for all of a carbon's H. It's rough for hydrogen-bonded groups."}, "known_errors": ["Against 31 measured bands of groups on semiconductors, r²SCAN+rVV10's wavenumbers (with anharmonicity for stretches of H, and otherwise harmonic) are a median 0.6% off, or 12 cm⁻¹, with 12 too high. 30 are within 6%, and the worst is 7% off. Of 23 differences of 20 cm⁻¹ or more between like bands, 23 have the right sign, and their median error is 30%. That passed our marks, which were a median of 2.5%, nine in ten within 6%, four signs in five, and differences to 50%.", "Intensities weren't checked on surfaces. In 21 measured bands of 8 small gases, r²SCAN+rVV10's are a median 18% off, and lie between 0.7 and 1.6 times the measured ones, which are themselves unsure by 10 to 20%.", "On 10 structures, letting one more shell of atoms move moved the bands above 1200 cm⁻¹ by a median of under 0.1% (at most 0.9%), and moved or split the lower ones by a median 0.7% (at most 7.4%). The former's intensities of over 10 km/mol changed by a median of under 1% (at most 87%).", "On 10 structures, a cutoff of 800 eV with finer grids (or on a metal a finer k-mesh and semicore shells) moved the bands above 1200 cm⁻¹ by a median 0.4% (at most 0.9%), and moved or split the lower ones by a median 0.2% (at most 2.1%). The former's intensities of over 10 km/mol changed by a median 3% (at most 25%).", "Wavenumbers are unscaled, and are for this one structure at rest, with its periodic images moving in phase. Overtones, Fermi resonances, line widths, temperature, other conformers and sites, and coupling to groups that are held are all left out."], "on_this_surface": {"moving_atoms": "Si₉H₉", "modes_given": "27 of 54", "bands": [{"assignment": "Si–H stretch of SiH on three Si", "at": "Si46 Si47 Si48 Si49 Si50 Si51 Si52 Si53 Si54", "modes": 9, "harmonic_per_cm": {"r²SCAN+rVV10": 2152, "rev-vdW-DF2": 2079, "PBEsol": 2094}, "range_per_cm": [2141, 2152], "with_anharmonicity_per_cm": 2071, "harmonic_with_D_per_cm": 1548, "normal_intensity_km_per_mol": {"r²SCAN+rVV10": 130, "rev-vdW-DF2": 130, "PBEsol": 100}, "in_plane_intensity_km_per_mol": {"PBEsol": 0.0}, "bond_Å": {"r²SCAN+rVV10": 1.496, "rev-vdW-DF2": 1.508, "PBEsol": 1.509}, "force_constant_eV_per_Å2": 15.8}, {"assignment": "bend of SiH on three Si", "at": "Si46 Si47 Si48 Si49 Si50 Si51 Si52 Si53 Si54", "modes": 18, "harmonic_per_cm": {"r²SCAN+rVV10": 624, "rev-vdW-DF2": 598, "PBEsol": 589}, "range_per_cm": [620, 640], "harmonic_with_D_per_cm": 462, "normal_intensity_km_per_mol": {"r²SCAN+rVV10": 0.0, "rev-vdW-DF2": 0.0, "PBEsol": 0.0}, "in_plane_intensity_km_per_mol": {"PBEsol": 5600}}], "agreement": "rev-vdW-DF2's wavenumbers lie a mean 3.8% below r²SCAN+rVV10's. PBEsol's wavenumbers lie a mean 4.2% below r²SCAN+rVV10's.", "positions_Å": "Si46 3.84 4.44 13.28; Si47 -3.84 -2.22 13.28; Si48 -5.76 1.11 13.28; Si49 -3.84 4.44 13.28; Si50 0.00 -2.22 13.28; Si51 -1.92 1.11 13.28; Si52 0.00 4.44 13.28; Si53 3.84 -2.22 13.28; Si54 1.92 1.11 13.28; H64 3.85 4.44 14.77; H65 -3.84 -2.22 14.78; H66 -5.76 1.11 14.77; H67 -3.84 4.43 14.78; H68 0.01 -2.22 14.77; H69 -1.92 1.12 14.77; H70 0.00 4.43 14.78; H71 3.84 -2.22 14.78; H72 1.92 1.10 14.77"}, "run_times": ["r²SCAN+rVV10 relaxation in VASP, after a rough warm-up in PBEsol (72 atoms): 351 s on 32 vCPUs (AMD EPYC).", "r²SCAN+rVV10 force constants and dipole derivatives by finite differences in VASP, after a rough warm-up in PBEsol (72 atoms): 4,215 s on 32 vCPUs (AMD EPYC).", "r²SCAN+rVV10 forces in two fields along the normal in VASP, after a rough warm-up in PBEsol (72 atoms): 526 s on 32 vCPUs (AMD EPYC).", "rev-vdW-DF2 relaxation in VASP, after a rough warm-up in PBEsol (72 atoms): 429 s on 16 vCPUs (AMD EPYC).", "rev-vdW-DF2 force constants and dipole derivatives by finite differences in VASP, after a rough warm-up in PBEsol (72 atoms): 2,278 s on 16 vCPUs (AMD EPYC).", "rev-vdW-DF2 forces in two fields along the normal in VASP, after a rough warm-up in PBEsol (72 atoms): 377 s on 16 vCPUs (AMD EPYC).", "PBEsol relaxation in VASP, after a rough warm-up in PBEsol (72 atoms): 171 s on 16 vCPUs (AMD EPYC).", "PBEsol force constants and dipole derivatives by finite differences in VASP, after a rough warm-up in PBEsol (72 atoms): 810 s on 16 vCPUs (AMD EPYC).", "PBEsol Born charges by perturbation theory in VASP, after a rough warm-up in PBEsol (72 atoms): 1,204 s on 16 vCPUs (AMD EPYC).", "PBEsol forces in two fields along the normal in VASP, after a rough warm-up in PBEsol (72 atoms): 254 s on 16 vCPUs (AMD EPYC)."]}